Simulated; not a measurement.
{"formula": "SrRhPtGe2", "space_group": "P4/nmm", "property": "optical response and colour of a metal", "method": {"name": "r²SCAN", "program": "dft", "known_error": "In our tests on 21 metals, its reflectance near 633 nm missed the measured one by 4 percentage points in the median, but by 19 to 28 in copper, TiN and AuAl₂, and in an earlier test by 38 in VN."}, "notes": ["The spectrum is that of independent particles, without local fields or spin–orbit coupling. The free electrons' damping isn't calculated, but taken as 0.1 eV. The transitions between bands are smeared by 0.1 eV, and their lifetimes, which would smooth peaks and dips, are left out.", "A reflectance is a flat surface's at normal incidence, and the colour is that of its mirror reflection in daylight. They and ε are means over polarisations. The film is free-standing and has that mean ε, and the sunlight is AM1.5G. The sphere is far smaller than the wavelength, and a value for a range is a mean over photon energy.", "The lowest plasmon is taken as the first energy at which ε₁ rises through zero with an ε₂ under 2, or under 5 if that zero is sharp. The strongest peak of energy loss can lie far higher. Over 8 eV ε₁ often grazes zero, so the plasmon can be many eV wide, and another zero could have counted. Its energy hasn't been tested against measurement."], "structure": {"origin_choice": 2, "cell": {"a": 4.315, "c": 10.29}, "sites": [["Sr", "2c", 0.25, 0.25, 0.2516], ["Rh", "2a", 0.75, 0.25, 0], ["Pt", "2c", 0.25, 0.25, 0.6276], ["Ge", "2b", 0.75, 0.25, 0.5], ["Ge", "2c", 0.25, 0.25, 0.8791]], "relaxed_in": "r²SCAN", "starting_structure": "a guess, made by putting other elements into another crystal's structure, and relaxing or resizing it with learned potentials"}, "values": {"unscreened_plasma_energy_of_free_electrons_eV": 4.06, "least_unscreened_plasma_energy_over_polarisations_eV": 2.9, "polarisation_of_plasmon_and_onset": "across c", "lowest_plasmon_eV": 13.41, "interband_onset_eV": null, "reflectance_percent": {"450 nm": 46, "550 nm": 62, "633 nm": 65, "650 nm": 65}, "permittivity_at_633_nm": {"ε1": -10, "ε2": 19}, "interband_ε2": {"0.5 eV": 33, "0.75 eV": 48, "1 eV": 40, "1.25 eV": 28, "1.5 eV": 29, "2 eV": 18, "3 eV": 8.3, "5 eV": 5.2}, "plasmonic_quality_−ε1/ε2_at_633_nm": 0.54, "colour_CIELAB": {"L*": 83, "a*": -1, "b*": 14, "C*": 14}, "sunlight_absorbed_by_an_opaque_piece_percent": 39, "daylight_through_a_10_nm_film_percent": 32, "width_of_hyperbolic_range_eV": 0.0, "absorption_of_a_small_sphere_in_water_um2_per_um3": {"400 to 700 nm": 24, "700 to 1350 nm": 4.9}, "mean_interband_ε2_from_800_to_2500_nm": 36}, "ground_state": {"method": "r²SCAN", "program": "dft", "energy_above_hull_meV_per_atom": 6, "magnetic_order": "none"}, "notes_on_the_results": {"notes": ["The free electrons' plasma energy is 4.06 eV (4.5 across c and 2.9 along c). The plasmon is given for light polarised across c, where the crystal conducts best. That polarisation's ε₁ first rises through zero at 4.14 eV, but with an ε₂ of 5.5 that is too damped to count as a plasmon. The lowest zero that is sharp, or has little loss, is the plasmon at 13.41 eV.", "Up to 8 eV, the mean ε₂ of the transitions between bands has local peaks of 51 at 0.8 eV and 6.7 at 5.4 eV. For light polarised across c, the ε₂ of the transitions between bands is already over 1 at 0.3 eV, the lowest energy that is looked at, so no onset is given. A clear window, in which it stays under 1 just above the plasmon, is looked for only where the plasmon lies under 5 eV.", "At 633 nm, depending on the polarisation, it reflects 62% across c and 71% along c, a contrast of 9 points.", "Between 0.5 and 5 eV, a small sphere of it in water absorbs with its most prominent peak at 4.68 eV, where its cross-section for each volume is 54 μm² per μm³ and ε is 0.84 + 4.8i for the polarisation that absorbs most. The sphere's plasmon needs ε₁ near −3.5 and a small ε₂.", "From 0.39 eV to 1.55 eV, ε₁ is negative for one polarisation and positive for another, and that is the widest of several such stretches. But to count as hyperbolic it has to be larger in size than ε₂ in both, and no such range is 0.05 eV wide. Within that stretch it comes nearest at 0.51 eV, where ε is −35 + 51i across c and 25 + 35i along c."]}, "run_times": {"this_property": ["r²SCAN single point with independent-particle optics (10 atoms, 294 k-points, 147-point k-mesh for the optics, 162 bands, k·p interpolation between the k-points): 88 s on 4 vCPUs (AMD EPYC)."]}}